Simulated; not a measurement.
{"material": "amorphous Sb₃₁Se₆₉", "family": "infrared chalcogenide glasses", "design": {"base": "Se", "second": "Sb", "second_percent": 31, "third": null, "third_percent": 0, "fourth": null, "fourth_percent": 0}, "nominal_atomic_percent": {"Sb": 31.0, "Se": 69.0}, "method": "One cell of this glass. A learned potential (a NEP) made a melt of about 100 atoms at 1400 K. The DFT code then cooled it on r²SCAN+rVV10's own forces, from 1200 to 300 K at 14 K/ps under 0.3 GPa, at Γ, with large-core PAW datasets, a cutoff of 300 eV, a smearing of 0.15 eV, steps of 10 fs and a loose convergence of the electrons. It then relaxed the atoms and the volume at 0 K, with its usual datasets. One cell's values scatter about the glass's. The load was chosen to bring six trial glasses near their measured densities when a learned potential cooled them. So fast a quench leaves more disorder than a real glass has, and the composition may really crystallise or unmix. The DFT code calculated the cells in r²SCAN+rVV10 at Γ, without spin. A cell counts as relaxed if no force is over 0.15 eV/Å. A learned potential proposes how the ions follow a strain or a field, and directions in which it slides are pinned. That can leave one cell's modulus a fifth too high. The moduli are Voigt's averages, an upper bound. Neighbours are counted within 0.4 Å of the sum of their covalent radii but not across four-membered rings, and their means are over the atoms. The mean bond length averages each kind of bond's median. The formation energy is from the elements' crystals, in the same build and at the same cutoff but on their own k-meshes, with no correction. The electrons' responses are plain r²SCAN's. ε∞ and the Born charges are by perturbation theory, on a shifted 2×2×2 mesh. The spectrum is the DFT code's, of independent electrons on a 2×2×2 mesh, with the empty bands raised by HSE06's shift. Tauc's line is fitted where α is 100,000 to 400,000 per cm. The index is at 1550 nm, from that spectrum alone. The index leaves out the defects' absorption, below the Tauc gap or under 0.25 eV in r²SCAN. From that cut up to the foot of the range of Tauc's fit, or to 0.2 eV above the cut if that is higher, ε₂ is capped by a curve of Tauc's form, (1 − cut/E)², which is scaled to meet the spectrum there, so that ε₂ falls to zero with no step. That shape is a choice. The cut, and the share of ε₂ that the cap keeps, are the whole glass's. A nearly gapless cell's index can be a fifth from the others'. In plain r²SCAN this cell's gap is 1.09 eV at Γ, but 0.99 eV on the spectrum's mesh, so a gap at Γ overstates its band gap.", "check_against_measurements": "None of these values has been checked against measurements.", "atoms_in_the_cell": {"Sb": 30, "Se": 67}, "density_g_per_cm3": 4.961, "youngs_modulus_gpa": null, "mean_coordination": 2.371, "mean_bond_length_angstrom": 2.577, "formation_energy_ev_per_atom": -0.129, "static_dielectric_constant": 18.046, "refractive_index": 3.053, "tauc_gap_ev": 1.498, "bulk_modulus_gpa": null, "shear_modulus_gpa": null, "electronic_dielectric_constant": 9.332, "hse06_gap_between_levels_at_gamma_ev": 1.505, "failures": [], "structure_relaxed_by_dft": {"cubic_cell_side_angstrom": 14.413, "positions_angstrom": {"Sb": [[5.733, 4.026, 6.762], [12.117, 11.559, 4.938], [0.551, 7.532, 12.233], [3.575, 11.56, 10.002], [13.336, 2.756, 12.657], [0.302, 4.902, 8.921], [6.182, 7.864, 1.942], [6.314, 4.287, 10.767], [9.391, 1.962, 7.319], [10.001, 11.017, 12.663], [2.804, 13.023, 1.818], [2.037, 5.496, 5.394], [8.661, 2.114, 13.348], [7.469, 13.725, 2.289], [7.603, 7.964, 7.976], [10.651, 10.015, 8.316], [8.266, 3.389, 3.807], [5.396, 0.574, 10.278], [1.926, 9.317, 0.798], [13.645, 2.197, 2.22], [4.364, 8.661, 5.138], [9.35, 7.194, 11.323], [12.963, 6.094, 1.177], [3.262, 0.381, 5.511], [10.931, 4.049, 10.092], [10.631, 6.541, 4.254], [1.76, 8.689, 7.803], [9.259, 9.989, 2.25], [6.494, 11.928, 7.251], [11.463, 14.112, 0.408]], "Se": [[7.995, 2.322, 10.744], [3.168, 0.725, 12.008], [3.555, 3.863, 3.905], [10.159, 7.345, 8.329], [0.754, 11.42, 1.748], [8.527, 7.371, 13.862], [5.047, 5.657, 13.846], [11.619, 12.536, 11.23], [11.246, 8.777, 12.154], [1.751, 3.649, 7.137], [4.838, 7.761, 12.979], [8.502, 10.243, 6.7], [5.904, 11.977, 11.212], [14.163, 7.006, 7.474], [9.753, 11.951, 3.884], [12.463, 5.313, 11.736], [11.86, 9.285, 6.15], [13.915, 0.062, 13.421], [6.963, 13.02, 14.191], [1.69, 5.423, 13.383], [0.081, 0.018, 9.706], [13.864, 8.463, 0.277], [14.346, 0.611, 7.438], [1.872, 9.366, 5.3], [2.544, 12.939, 12.295], [7.478, 12.672, 9.576], [5.72, 2.825, 1.393], [2.488, 6.335, 10.532], [1.359, 1.741, 10.583], [9.321, 13.803, 6.684], [12.707, 14.212, 2.673], [6.966, 1.634, 6.492], [11.883, 2.966, 0.452], [12.565, 3.695, 8.082], [7.08, 5.403, 5.035], [7.449, 4.976, 8.499], [11.344, 8.522, 2.684], [9.145, 1.115, 1.76], [2.007, 9.732, 12.621], [8.716, 13.909, 12.908], [3.989, 7.074, 3.078], [5.757, 10.412, 2.436], [9.534, 5.157, 2.352], [1.067, 13.503, 6.035], [6.043, 2.188, 13.564], [7.736, 8.498, 3.934], [4.565, 7.52, 10.647], [5.002, 10.025, 8.068], [10.425, 3.111, 5.251], [11.409, 11.42, 0.404], [3.823, 13.709, 8.563], [13.587, 11.312, 11.623], [13.144, 5.864, 3.753], [0.955, 5.11, 1.236], [0.948, 1.252, 0.451], [3.953, 12.656, 4.183], [11.337, 1.748, 11.3], [3.943, 6.657, 6.847], [7.544, 8.852, 10.432], [4.419, 11.267, 0.634], [2.154, 1.962, 3.757], [11.424, 12.827, 7.19], [0.332, 10.932, 8.158], [13.563, 9.754, 9.853], [4.4, 2.934, 9.619], [5.298, 0.82, 2.545], [7.512, 5.297, 13.969]]}}, "notes_on_the_results": {"why_null": "Values of youngs_modulus_gpa, bulk_modulus_gpa and shear_modulus_gpa that aren't known to be sound are left out."}, "run_times": ["melt and quench on a learned NEP in LAMMPS, and an anneal on PET-MAD-S 1.6, of which only 4 hot melts are used here, 6 runs (97 to 103 atoms): 1,080 to 1,459 s each on 4 vCPUs (AMD EPYC).", "r²SCAN+rVV10 dynamics in the DFT code, for one of a quench's four stages, 16 runs (97 to 103 atoms): 147 to 238 s each on one H200.", "r²SCAN+rVV10 relaxation, 4 runs (97 to 103 atoms): 116 to 323 s each on 8 vCPUs (AMD EPYC, Intel Xeon).", "r²SCAN optical spectrum and HSE06 levels in the DFT code, 4 runs (97 to 103 atoms): 167 to 558 s each on 16 vCPUs (AMD EPYC, Intel Xeon).", "r²SCAN+rVV10 elastic constants in the DFT code, with the ions' moves proposed by the learned potential PET-MAD-S 1.6, 4 runs (97 to 103 atoms): 230 to 693 s each on 16 vCPUs (AMD EPYC, Intel Xeon).", "r²SCAN response to a field in the DFT code, 4 runs (97 to 103 atoms): 470 to 1,224 s each on 16 vCPUs (AMD EPYC, Intel Xeon).", "r²SCAN+rVV10 force constants in the DFT code, along moves proposed by the learned potential PET-MAD-S 1.6, 4 runs (97 to 103 atoms): 165 to 229 s each on 16 vCPUs (AMD EPYC, Intel Xeon)."]}